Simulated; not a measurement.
{"formula": "RbV3O8", "space_group": "P2_1/m", "property": "relaxed structure and formation energy", "method": {"name": "r²SCAN", "program": "dft", "known_error": "On oxides and halides in our tests, it missed measured formation enthalpies by 0.07 eV per atom and volumes by 1% on average. Its competing phases and elements may have used any of our builds. Put on one zero, their energies agreed within 0.13 meV per atom in nine of ten, but about one magnetic run in fifty ended in another state."}, "notes": ["A learned potential took the relaxation's first steps, and DFT finished it. No distortion of lower symmetry was looked for, except any that an order of spins or orbitals brings, so the crystal may be unstable against one.", "The hull is built from a list of measured and predicted phases of these elements, in the same method. Most of those were relaxed by a learned potential and then loosely by DFT, which in a few left the potential's cell as it was.", "In our tests the cohesive energies of 22 transition metals missed by 0.4 eV per atom on average, and a compound carries its elements' errors in proportion.", "A label such as V1 counts that element's sites, in the structure's order.", "The formation energy is relative to bcc Rb, bcc V and O₂ molecules.", "In our tests on thirteen oxides of pentavalent V, the gap in r²SCAN was from 13% narrower than the measured one to 30% wider, and more often wider."], "values": {"formation_energy_eV_per_atom": -2.53, "energy_above_hull_meV_per_atom": 0, "cohesive_energy_eV_per_atom": 5.65, "band_gap_eV": 2.31, "gap_is_direct": false, "least_direct_gap_eV": 2.47, "density_g_per_cm3": 3.66, "volume_Å3_per_atom": 13.85, "magnetic_order": "none", "dimensions_of_bonding": 3, "is_polar": false, "nearest_neighbours_Å": {"V–O": 1.59, "Rb–O": 2.87}, "neighbours": {"Rb": "12 O at 2.87 to 3.62 Å [2 more O at 4.14 Å]", "V1": "6 O (1 at 1.59, 4 at 1.86 to 1.92 and 1 at 2.36 Å) [VO₆ octahedron, uneven bonds, angles 71 to 103°]", "V2": "5 O at 1.59 to 1.98 Å [distorted VO₅ square pyramid]", "O1": "3 V (2 at 1.85 and 1 at 2.36 Å, the nearest two 125° apart) and 1 Rb at 2.87 Å", "O2": "1 V at 1.59 Å and 1 Rb at 2.90 Å", "O3": "2 V at 1.74 and 1.92 Å (115° apart) and 2 Rb at 3.17 and 3.44 Å", "O4": "3 V (1 at 1.86, 1 at 1.94 and 1 at 1.98 Å)", "O5": "1 V at 1.59 Å and 3 Rb (1 at 2.97, 1 at 3.21 and 1 at 3.62 Å)"}, "shortest_distances_of_other_pairs_Å": {"V–V": 3.1, "Rb–V": 3.88}, "lowest_mixture_of_other_formulas": [{"formula": "Rb3V5O14", "space_group": "P31m", "share_of_atoms": 0.611, "formation_energy_eV_per_atom": -2.55, "structure_is_from": "the Materials Project"}, {"formula": "V2O5", "space_group": "P4/n", "share_of_atoms": 0.389, "formation_energy_eV_per_atom": -2.478, "structure_is_from": "our own calculations"}], "energy_above_that_mixture_meV_per_atom": -8}, "structure": {"cell": {"a": 5.01, "b": 8.426, "c": 7.934, "beta": 97.01}, "sites": [["Rb", "2e", 0.0571, 0.25, 0.4391], ["V", "2e", 0.0768, 0.25, 0.9296], ["V", "4f", 0.4386, 0.5548, 0.1814], ["O", "2e", 0.4189, 0.25, 0.749], ["O", "2e", 0.8871, 0.25, 0.0759], ["O", "4f", 0.1138, 0.6006, 0.2237], ["O", "4f", 0.3186, 0.088, 0.9949], ["O", "4f", 0.435, 0.5627, 0.6729]], "relaxed_in": "r²SCAN", "before_relaxation": {"source": "a calculated one from the Materials Project", "space_group": "P2_1/m", "cell": {"a": 5.007, "b": 8.417, "c": 7.907, "beta": 96.94}, "sites": [["Rb", "2e", 0.063, 0.25, 0.4357], ["V", "2e", 0.0744, 0.25, 0.9259], ["V", "4f", 0.4391, 0.5541, 0.1819], ["O", "2e", 0.4174, 0.25, 0.7478], ["O", "2e", 0.8782, 0.25, 0.0729], ["O", "4f", 0.1131, 0.5997, 0.2276], ["O", "4f", 0.3171, 0.0877, 0.9948], ["O", "4f", 0.4315, 0.565, 0.6709]]}}, "notes_on_the_results": {"notes": ["Through its 6 O, V1 shares edges with 2 V, and corners with 4 V (V–O–V 115 to 143°). Through its 5 O, V2 shares edges with 2 V, and corners with 3 V (V–O–V 115 to 143°). That count leaves out Rb.", "The V₂O₅ in the mixture lies 12 meV per atom below a measured form, which is in space group Pmmn (COD 2020756).", "Learned potentials relaxed some other structures of this formula and put them higher, and DFT didn't calculate them, so one may still be lower. The nearest are in space groups C2/m and P-3m1, and are estimated to lie about 45 and 45 meV per atom higher.", "The relaxed crystal is itself among the listed phases, one from the Materials Project, and the Materials Project or the COD lists a sample in its space group.", "No moments survive from a start with parallel spins.", "The band gap is indirect, from Γ to the zone-boundary point k = (0.5, 0, −0.5). The least direct gap lies at a point near k = (0.36, 0, 0). Here k is in the reciprocal axes of the conventional cell."]}, "run_times": {"relaxation_and_ground_state": ["The learned potential PET-OMat, first guess at the structure, which DFT may not use (24 atoms): 14 s on 4 vCPUs (Intel Xeon).", "r²SCAN single point, 2 runs (24 atoms): 7 s (36 k-points, spin-polarised) and 12 s (144 k-points) on 16 vCPUs (AMD EPYC).", "r²SCAN relaxation (24 atoms, 36 k-points, 8 steps): 12 s on 16 vCPUs (AMD EPYC).", "r²SCAN single point with band energies, 3 runs (24 atoms, 36 k-points): from 6 s (bands at 20 k-points) to 13 s (bands at 92 k-points) on 16 vCPUs (AMD EPYC), summing to 28 s.", "Together these used 17 vCPU-minutes."]}}